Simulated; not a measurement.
{"formula": "La3Mg3IrPd2", "space_group": "P-62m", "property": "plasma frequency and Fermi velocity", "method": {"name": "r²SCAN", "program": "The DFT code and BoltzTraP2 26.3.1", "known_error": "In our tests on 28 metals, its plasma frequencies missed the measured ones by 13% in the median and were mostly too high, most of all in the magnets Fe and FeSn, at 1.7 and 2.6 times the measured."}, "notes": ["BoltzTraP2 interpolated the bands from 1342 irreducible k-points. The sums over the Fermi surface are at 300 K, without spin–orbit coupling. The plasma frequency is Drude's, unscreened. All electrons are taken to have one mean free path λ, which isn't calculated. Correlations that make electrons heavier are left out."], "structure": {"cell": {"a": 7.602, "c": 4.251}, "sites": [["La", "3f", 0.4071, 0, 0], ["Mg", "3g", 0.7693, 0, 0.5], ["Ir", "1a", 0, 0, 0], ["Pd", "2d", "1/3", "2/3", 0.5]], "relaxed_in": "r²SCAN", "starting_structure": "a calculated one from the Open Quantum Materials Database"}, "values": {"plasma_frequency_eV": 2.96, "rms_fermi_velocity_1e5_m_per_s": 3.43, "resistivity_times_mean_free_path_1e-16_ohm_m2": 20.7, "lowest_plasma_frequency_eV": 2.67, "highest_plasma_frequency_eV": 3.46, "resistivity_times_mean_free_path_along_best_axis_1e-16_ohm_m2": 14.8, "resistivity_times_mean_free_path_along_worst_axis_1e-16_ohm_m2": 25.9}, "ground_state": {"method": "r²SCAN", "program": "dft", "energy_above_hull_meV_per_atom": 19, "magnetic_order": "none"}, "notes_on_the_results": {"notes": ["The plasma frequency is 2.67 eV in the ab plane and 3.46 along c, with a root mean square of 2.96. On their own k-mesh, these sums have 0.67 states per eV and atom at the Fermi level.", "The resistivity times λ is 25.9 × 10⁻¹⁶ Ω m² in the ab plane and 14.8 along c, with a harmonic mean of 20.7."]}, "run_times": {"this_property": ["r²SCAN single point with band energies (9 atoms, 225 k-points, bands at 42 k-points): 24 s on 4 vCPUs (AMD EPYC).", "r²SCAN single point with band energies, 8 runs (9 atoms, 225 k-points): from 15 s (bands at 108 k-points) to 58 s (bands at 1,342 k-points) on 16 vCPUs (AMD EPYC), summing to 3.8 min.", "BoltzTraP2, band interpolation and Boltzmann transport, 5 runs (9 atoms, 7 bands): from 4 s (42 irreducible k-points) to 19 s (1,342 irreducible k-points) on 4 vCPUs (AMD EPYC), summing to 40 s.", "Together these used 66 vCPU-minutes."]}}